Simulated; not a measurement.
{"formula": "Na3VOS3", "space_group": "Pnma", "property": "orbital make-up of the electronic states", "method": {"name": "r²SCAN, with Löwdin's projections of the states", "program": "our DFT code", "known_error": "In our tests on 61 crystals, our DFT code and VASP agreed within 0.05 eV on a centre and 1 point on a share nine times in ten, but another choice of orbitals often changes a share by 10 to 60% of itself, and typically moves a centre by 0.1 eV, or by 0.3 for an early metal's d and 0.7 for a metal's p."}, "notes": ["Our DFT code projects the states on free atoms' orbitals, made orthogonal by Löwdin's method, and our own script averages over energy, so counts and shares are approximate.", "A shell's centre is the mean energy of the middle 80% of its filled states, over all its element's atoms, and its marks are the means around their 10% and 90% points. Its count includes its share of the bonds, so a formally empty shell has one too.", "What a shell has below the lowest energy that is counted, as in the 2s bands of N, O and F, is left out, so its count can be short.", "Energies are from the valence-band top, and states are counted down to −12 eV. A shell may have gaps between its marks, so its centre is a mean and needn't be a level. Weight in a distant band can pull a mark far out, and the centre too.", "The shares of the highest filled and the lowest empty state are means over any states that are degenerate with them. Those within 0.3 eV can differ, since a flatter band nearby can outweigh that state.", "The rest of the states lies in shells that aren't named, such as most elements' outer s, or in no orbital, as between the atoms. Most metals' empty p shells aren't projected on, so their neighbours' counts and shares take in part of that weight.", "The remaining notes are on the crystal's structure and ground state.", "In our tests on thirteen oxides of pentavalent V, the gap in r²SCAN was from 13% narrower than the measured one to 30% wider, and more often wider."], "values": {"filled_shells": {"V 3d": {"electrons_per_atom": 3.5, "centre_eV": -2.77, "lower_mark_eV": -5.1, "upper_mark_eV": -1.5}, "O 2p": {"electrons_per_atom": 4.8, "centre_eV": -3.47, "lower_mark_eV": -3.8, "upper_mark_eV": -1.4}, "S 3p": {"electrons_per_atom": 4.9, "centre_eV": -1.39, "lower_mark_eV": -2.6, "upper_mark_eV": -0.3}}, "shares_within_0.3_eV_of_the_valence_band_top_percent": {"S 3p": 94, "O 2p": 3, "V 3d": 1, "the rest": 1}, "shares_within_0.3_eV_of_the_conduction_band_bottom_percent": {"V 3d": 67, "S 3p": 22, "O 2p": 4, "the rest": 8}, "shares_of_the_highest_filled_state_percent": {"S 3p": 98, "the rest": 1}, "shares_of_the_lowest_empty_state_percent": {"V 3d": 71, "S 3p": 17, "O 2p": 3, "the rest": 9}}, "structure": {"cell": {"a": 5.881, "b": 9.645, "c": 11.858}, "sites": [["Na", "4c", 0.2369, 0.25, 0.1314], ["Na", "8d", 0.2516, 0.0439, 0.8706], ["V", "4c", 0.1544, 0.25, 0.5467], ["O", "4c", 0.3731, 0.25, 0.9483], ["S", "4c", 0.25, 0.25, 0.3687], ["S", "8d", 0.2302, 0.5601, 0.1256]], "relaxed_in": "r²SCAN", "starting_structure": "a measured one from the Crystallography Open Database"}, "ground_state": {"method": "r²SCAN", "program": "our DFT code", "energy_above_hull_meV_per_atom": 0, "magnetic_order": "none"}, "run_times": {"this_property": ["Our DFT code, r²SCAN single point with density of states (32 atoms, 45 k-points, 300-point k-mesh for the density of states): 57 s on 16 vCPUs (AMD EPYC)."]}}